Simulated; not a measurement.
{"series": "On surfaces of ZrF₄, a metal atom takes 2 HCOO in exchange for the surface's halide", "what_changes": "the face or the site", "about": "These values are gathered from the members' own records, and the series may have further members that aren't given here. A pair of members is compared in the methods that have both. The methods disagree on it if two put it in opposite orders, each by more than any stated margin, and it's otherwise too close to tell if one is within that margin. Signs are counted likewise. A percentage is null where the mean size is within the margin. Agreement between methods doesn't show that they're right.", "quantities": [{"quantity": "the energy to take up the last ligand from its acid, in eV", "methods_and_checks": ["A model of a step in thermal atomic layer etching. Materials and reagents are varied systematically, so this pair needn't be a known or workable etch. Each value is the energy of its equation's right side less the left, so a large positive one is a very unfavourable step. What isn't in square brackets is a gas. Each gas is the one written molecule, though some would condense or form dimers, as those of Al and Ga do strongly. Plane-wave PAW DFT, with no zero-point terms. Learned potentials proposed the structures, r²SCAN+rVV10 converged them, and any other method is a single point on those. RPBE has no dispersion term, so can put a state that dispersion binds, as it does a large adsorbed molecule, far too high. This sort missed our check against the temperatures at which chlorosilanes and TiCl₄ begin to etch fluoride powders, which tests only an order. Over 17 cases, the energy of an atom's whole removal from one flat face in r²SCAN+rVV10 put 28 of 38 like pairs (74%) in the measured order, where the mark was 75% and chance gives 50%. Those cases rest on seven slabs, and no other ligand or sort of surface was tested. With two or more ligands on the atom, one search alone can miss a far lower form. "], "members": [{"member": "β-ZrF₄(-111)", "note": "[Zr with 1 HCOO] + HCOOH → [Zr with 2 HCOO] + HF.", "r²SCAN+rVV10": -0.01, "HSE06-D3(BJ)": -0.06, "rev-vdW-DF2": 0.09, "RPBE": 0.47, "ωB97M-V": -0.02}, {"member": "β-ZrF₄(100)", "note": "[Zr with 1 HCOO] + HCOOH → [Zr with 2 HCOO] + HF.", "r²SCAN+rVV10": -0.22, "HSE06-D3(BJ)": -0.18, "rev-vdW-DF2": -0.03, "RPBE": 0.58, "ωB97M-V": -0.27}, {"member": "β-ZrF₄(100) with one added ZrF₄ unit", "note": "[Zr with 1 HCOO] + HCOOH → [Zr with 2 HCOO] + HF. It starts from a rebuilt surface, 0.06 eV below the prepared one in r²SCAN+rVV10, in which the Zr atom has 6 F as neighbours. HSE06-D3(BJ), rev-vdW-DF2 and above all RPBE put the prepared surface below the rebuilt one, which shifts their values wherever only one side is rebuilt.", "r²SCAN+rVV10": -0.36, "HSE06-D3(BJ)": -0.45, "rev-vdW-DF2": -0.39, "RPBE": -0.27, "ωB97M-V": -0.43}], "agreement": {"margin": 0.03, "all methods but RPBE": {"on_each_member's_sign": {"agree": 1, "disagree": 1, "too_close_to_tell": 1}, "on_each_pair's_order": {"agree": 3, "disagree": 0}}, "all methods": {"on_each_member's_sign": {"agree": 1, "disagree": 2}, "on_each_pair's_order": {"agree": 2, "disagree": 1}}, "HSE06-D3(BJ) against r²SCAN+rVV10": {"on_each_member's_sign": {"agree": 2, "disagree": 0, "too_close_to_tell": 1}, "on_each_pair's_order": {"agree": 3, "disagree": 0}, "mean_difference": -0.0333, "mean_absolute_difference_as_percent_of_the_mean_size": 30.5, "mean_absolute_difference_in_changes_between_members_as_percent_of_their_mean_size": 37.1}, "rev-vdW-DF2 against r²SCAN+rVV10": {"on_each_member's_sign": {"agree": 1, "disagree": 0, "too_close_to_tell": 2}, "on_each_pair's_order": {"agree": 3, "disagree": 0}, "mean_difference": 0.0867, "mean_absolute_difference_as_percent_of_the_mean_size": 54.2, "mean_absolute_difference_in_changes_between_members_as_percent_of_their_mean_size": 62.9}, "ωB97M-V against r²SCAN+rVV10": {"on_each_member's_sign": {"agree": 2, "disagree": 0, "too_close_to_tell": 1}, "on_each_pair's_order": {"agree": 3, "disagree": 0}, "mean_difference": -0.0433, "mean_absolute_difference_as_percent_of_the_mean_size": 22.0, "mean_absolute_difference_in_changes_between_members_as_percent_of_their_mean_size": 17.1}, "RPBE against r²SCAN+rVV10": {"on_each_member's_sign": {"agree": 1, "disagree": 1, "too_close_to_tell": 1}, "on_each_pair's_order": {"agree": 2, "disagree": 1}, "mean_difference": 0.457, "mean_absolute_difference_as_percent_of_the_mean_size": 232.2, "mean_absolute_difference_in_changes_between_members_as_percent_of_their_mean_size": 202.9}}}, {"quantity": "the energy for the atom to leave with its ligands, in eV", "methods_and_checks": ["A model of a step in thermal atomic layer etching. Materials and reagents are varied systematically, so this pair needn't be a known or workable etch. Each value is the energy of its equation's right side less the left, so a large positive one is a very unfavourable step. What isn't in square brackets is a gas. Each gas is the one written molecule, though some would condense or form dimers, as those of Al and Ga do strongly. Plane-wave PAW DFT, with no zero-point terms. Learned potentials proposed the structures, r²SCAN+rVV10 converged them, and any other method is a single point on those. RPBE has no dispersion term, so can put a state that dispersion binds, as it does a large adsorbed molecule, far too high. This sort missed our check against the temperatures at which chlorosilanes and TiCl₄ begin to etch fluoride powders, which tests only an order. Over 17 cases, the energy of an atom's whole removal from one flat face in r²SCAN+rVV10 put 28 of 38 like pairs (74%) in the measured order, where the mark was 75% and chance gives 50%. Those cases rest on seven slabs, and no other ligand or sort of surface was tested. With two or more ligands on the atom, one search alone can miss a far lower form. "], "members": [{"member": "β-ZrF₄(-111)", "note": "[Zr with 2 HCOO] → [vacancy] + ZrF₂(HCOO)₂.", "r²SCAN+rVV10": 3.14, "HSE06-D3(BJ)": 2.86, "rev-vdW-DF2": 2.34, "RPBE": 0.26, "ωB97M-V": 3.13}, {"member": "β-ZrF₄(100)", "note": "[Zr with 2 HCOO] → [vacancy] + ZrF₂(HCOO)₂.", "r²SCAN+rVV10": 4.56, "HSE06-D3(BJ)": 4.18, "rev-vdW-DF2": 3.45, "RPBE": 0.65, "ωB97M-V": 4.64}, {"member": "β-ZrF₄(100) with one added ZrF₄ unit", "note": "[Zr with 2 HCOO] → [vacancy] + ZrF₂(HCOO)₂. It starts from a rebuilt surface, 0.06 eV below the prepared one in r²SCAN+rVV10, in which the Zr atom has 6 F as neighbours. HSE06-D3(BJ), rev-vdW-DF2 and above all RPBE put the prepared surface below the rebuilt one, which shifts their values wherever only one side is rebuilt.", "r²SCAN+rVV10": 3.36, "HSE06-D3(BJ)": 2.87, "rev-vdW-DF2": 2.49, "RPBE": 0.05, "ωB97M-V": 3.44}], "agreement": {"margin": 0.03, "all methods but RPBE": {"on_each_member's_sign": {"agree": 3, "disagree": 0}, "on_each_pair's_order": {"agree": 2, "disagree": 0, "too_close_to_tell": 1}}, "all methods": {"on_each_member's_sign": {"agree": 3, "disagree": 0}, "on_each_pair's_order": {"agree": 2, "disagree": 1}}, "HSE06-D3(BJ) against r²SCAN+rVV10": {"on_each_member's_sign": {"agree": 3, "disagree": 0}, "on_each_pair's_order": {"agree": 2, "disagree": 0, "too_close_to_tell": 1}, "mean_difference": -0.383, "mean_absolute_difference_as_percent_of_the_mean_size": 10.4, "mean_absolute_difference_in_changes_between_members_as_percent_of_their_mean_size": 14.8}, "rev-vdW-DF2 against r²SCAN+rVV10": {"on_each_member's_sign": {"agree": 3, "disagree": 0}, "on_each_pair's_order": {"agree": 3, "disagree": 0}, "mean_difference": -0.927, "mean_absolute_difference_as_percent_of_the_mean_size": 25.1, "mean_absolute_difference_in_changes_between_members_as_percent_of_their_mean_size": 21.8}, "ωB97M-V against r²SCAN+rVV10": {"on_each_member's_sign": {"agree": 3, "disagree": 0}, "on_each_pair's_order": {"agree": 3, "disagree": 0}, "mean_difference": 0.05, "mean_absolute_difference_as_percent_of_the_mean_size": 1.5, "mean_absolute_difference_in_changes_between_members_as_percent_of_their_mean_size": 6.3}, "RPBE against r²SCAN+rVV10": {"on_each_member's_sign": {"agree": 3, "disagree": 0}, "on_each_pair's_order": {"agree": 2, "disagree": 1}, "mean_difference": -3.37, "mean_absolute_difference_as_percent_of_the_mean_size": 91.3, "mean_absolute_difference_in_changes_between_members_as_percent_of_their_mean_size": 72.5}}}, {"quantity": "the energy of the whole removal from this site, in eV", "methods_and_checks": ["A model of a step in thermal atomic layer etching. Materials and reagents are varied systematically, so this pair needn't be a known or workable etch. Each value is the energy of its equation's right side less the left, so a large positive one is a very unfavourable step. What isn't in square brackets is a gas. Each gas is the one written molecule, though some would condense or form dimers, as those of Al and Ga do strongly. Plane-wave PAW DFT, with no zero-point terms. Learned potentials proposed the structures, r²SCAN+rVV10 converged them, and any other method is a single point on those. RPBE has no dispersion term, so can put a state that dispersion binds, as it does a large adsorbed molecule, far too high. This sort missed our check against the temperatures at which chlorosilanes and TiCl₄ begin to etch fluoride powders, which tests only an order. Over 17 cases, the energy of an atom's whole removal from one flat face in r²SCAN+rVV10 put 28 of 38 like pairs (74%) in the measured order, where the mark was 75% and chance gives 50%. Those cases rest on seven slabs, and no other ligand or sort of surface was tested. With two or more ligands on the atom, one search alone can miss a far lower form. "], "members": [{"member": "β-ZrF₄(-111)", "note": "[surface] + 2 HCOOH → [vacancy] + ZrF₂(HCOO)₂ + 2 HF.", "r²SCAN+rVV10": 3.13, "HSE06-D3(BJ)": 2.85, "rev-vdW-DF2": 2.55, "RPBE": 1.4, "ωB97M-V": 3.08}, {"member": "β-ZrF₄(100)", "note": "[surface] + 2 HCOOH → [vacancy] + ZrF₂(HCOO)₂ + 2 HF.", "r²SCAN+rVV10": 3.83, "HSE06-D3(BJ)": 3.53, "rev-vdW-DF2": 3.09, "RPBE": 1.53, "ωB97M-V": 3.83}, {"member": "β-ZrF₄(100) with one added ZrF₄ unit", "note": "[surface] + 2 HCOOH → [vacancy] + ZrF₂(HCOO)₂ + 2 HF. It starts from a rebuilt surface, 0.06 eV below the prepared one in r²SCAN+rVV10, in which the Zr atom has 6 F as neighbours. HSE06-D3(BJ), rev-vdW-DF2 and above all RPBE put the prepared surface below the rebuilt one, which shifts their values wherever only one side is rebuilt.", "r²SCAN+rVV10": 2.48, "HSE06-D3(BJ)": 1.97, "rev-vdW-DF2": 1.74, "RPBE": 0.01, "ωB97M-V": 2.46}], "agreement": {"margin": 0.03, "all methods but RPBE": {"on_each_member's_sign": {"agree": 3, "disagree": 0}, "on_each_pair's_order": {"agree": 3, "disagree": 0}}, "all methods": {"on_each_member's_sign": {"agree": 2, "disagree": 0, "too_close_to_tell": 1}, "on_each_pair's_order": {"agree": 3, "disagree": 0}}, "HSE06-D3(BJ) against r²SCAN+rVV10": {"on_each_member's_sign": {"agree": 3, "disagree": 0}, "on_each_pair's_order": {"agree": 3, "disagree": 0}, "mean_difference": -0.363, "mean_absolute_difference_as_percent_of_the_mean_size": 11.5, "mean_absolute_difference_in_changes_between_members_as_percent_of_their_mean_size": 17.0}, "rev-vdW-DF2 against r²SCAN+rVV10": {"on_each_member's_sign": {"agree": 3, "disagree": 0}, "on_each_pair's_order": {"agree": 3, "disagree": 0}, "mean_difference": -0.687, "mean_absolute_difference_as_percent_of_the_mean_size": 21.8, "mean_absolute_difference_in_changes_between_members_as_percent_of_their_mean_size": 11.9}, "ωB97M-V against r²SCAN+rVV10": {"on_each_member's_sign": {"agree": 3, "disagree": 0}, "on_each_pair's_order": {"agree": 3, "disagree": 0}, "mean_difference": -0.0233, "mean_absolute_difference_as_percent_of_the_mean_size": 0.7, "mean_absolute_difference_in_changes_between_members_as_percent_of_their_mean_size": 3.7}, "RPBE against r²SCAN+rVV10": {"on_each_member's_sign": {"agree": 2, "disagree": 0, "too_close_to_tell": 1}, "on_each_pair's_order": {"agree": 3, "disagree": 0}, "mean_difference": -2.17, "mean_absolute_difference_as_percent_of_the_mean_size": 68.9, "mean_absolute_difference_in_changes_between_members_as_percent_of_their_mean_size": 54.8}}}]}